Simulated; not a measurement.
{"series": "added F, on bare Rh(100)", "what_changes": "the coverage", "about": "These values are gathered from the members' own records, and the series may have further members that aren't given here. A pair of members is compared in the methods that have both. The methods disagree on it if two put it in opposite orders, each by more than any stated margin, and it's otherwise too close to tell if one is within that margin. Signs are counted likewise. A percentage is null where the mean size is within the margin. Agreement between methods doesn't show that they're right.", "quantities": [{"quantity": "the mean energy of 1/2 F₂(g) → F(surface), in eV", "methods_and_checks": ["r²SCAN+rVV10, on the lowest structures that a search on learned potentials and DFT's relaxations found. A mean or a change counts from the starting surface. RPBE and rev-vdW-DF2 are single points on the r²SCAN+rVV10 structures and lattice, and of those only rev-vdW-DF2 has dispersion. The cell keeps the untreated lattice, so a modified layer can be strained. Energies have no zero-point, thermal or spin–orbit terms, and none is a barrier. Against measurements, r²SCAN+rVV10 overbound atoms on metals by a mean 12% of their bonds (28% for halogens), where RPBE erred by 5%, and its shifts of levels were off by 38%. Both missed our marks."], "members": [{"member": "0.9 per nm², or 1/16 for each (1×1) cell of the unreconstructed face", "note": "The added atoms lie on the surface, and break none of its back bonds. Its own record lists a doubt.", "r²SCAN+rVV10": -3.13, "RPBE": -2.5, "rev-vdW-DF2": -2.83}, {"member": "3.5 per nm², or 1/4 for each (1×1) cell of the unreconstructed face", "note": "The added atoms lie on the surface, and break none of its back bonds. Its own record lists a doubt.", "r²SCAN+rVV10": -3.14, "RPBE": -2.46, "rev-vdW-DF2": -2.84}, {"member": "7.0 per nm², or 1/2 for each (1×1) cell of the unreconstructed face", "note": "The added atoms lie on the surface, and break none of its back bonds. Its own record lists a doubt.", "r²SCAN+rVV10": -3.11, "RPBE": -2.43, "rev-vdW-DF2": -2.8}, {"member": "10.5 per nm², or 3/4 for each (1×1) cell of the unreconstructed face", "note": "The added atoms lie on the surface, and break none of its back bonds. Its own record lists a doubt.", "r²SCAN+rVV10": -2.94, "RPBE": -2.26, "rev-vdW-DF2": -2.64}, {"member": "13.9 per nm², or 1 for each (1×1) cell of the unreconstructed face", "note": "The added atoms lie on the surface, and break none of its back bonds. Its own record lists a doubt.", "r²SCAN+rVV10": -2.79, "RPBE": -2.08, "rev-vdW-DF2": -2.48}, {"member": "20.9 per nm², or 3/2 for each (1×1) cell of the unreconstructed face", "note": "Back bonds broken in the cell: 28. Added atoms that lie beneath a neighbour: 12. Atoms other than H, N, O, S and halogens that lie over 1.2 Å from the starting places that they best match: 4 Rh (up to 2.8 Å; 4 lifted by over 1.5 Å, and at most 2.6). Its own record lists a doubt.", "r²SCAN+rVV10": -2.55, "RPBE": -1.96, "rev-vdW-DF2": -2.26}, {"member": "27.9 per nm², or 2 for each (1×1) cell of the unreconstructed face", "note": "Back bonds broken in the cell: 55. Added atoms that lie beneath a neighbour: 16. Atoms other than H, N, O, S and halogens that lie over 1.2 Å from the starting places that they best match: 8 Rh (up to 4.5 Å; 8 lifted by over 1.5 Å, and at most 3.1). With so many moved, another matching of the atoms could give far fewer broken and new bonds. New bonds among the surface's own atoms: 2 Rh–Rh. Its own record lists a doubt.", "r²SCAN+rVV10": -2.46, "RPBE": -1.88, "rev-vdW-DF2": -2.14}], "agreement": {"margin": 0.03, "all methods": {"on_each_member's_sign": {"agree": 7, "disagree": 0}, "on_each_pair's_order": {"agree": 18, "disagree": 0, "too_close_to_tell": 3}}, "RPBE against r²SCAN+rVV10": {"on_each_member's_sign": {"agree": 7, "disagree": 0}, "on_each_pair's_order": {"agree": 18, "disagree": 0, "too_close_to_tell": 3}, "mean_difference": 0.65, "mean_absolute_difference_as_percent_of_the_mean_size": 22.6, "mean_absolute_difference_in_changes_between_members_as_percent_of_their_mean_size": 17.6}, "rev-vdW-DF2 against r²SCAN+rVV10": {"on_each_member's_sign": {"agree": 7, "disagree": 0}, "on_each_pair's_order": {"agree": 18, "disagree": 0, "too_close_to_tell": 3}, "mean_difference": 0.304, "mean_absolute_difference_as_percent_of_the_mean_size": 10.6, "mean_absolute_difference_in_changes_between_members_as_percent_of_their_mean_size": 3.4}}}, {"quantity": "the change of the work function, in eV", "methods_and_checks": [{"for": ["0.9 per nm², or 1/16 for each (1×1) cell of the unreconstructed face", "3.5 per nm², or 1/4 for each (1×1) cell of the unreconstructed face", "7.0 per nm², or 1/2 for each (1×1) cell of the unreconstructed face", "10.5 per nm², or 3/4 for each (1×1) cell of the unreconstructed face", "13.9 per nm², or 1 for each (1×1) cell of the unreconstructed face"], "about": "r²SCAN+rVV10, on the lowest structures that a search on learned potentials and DFT's relaxations found. A mean or a change counts from the starting surface. RPBE and rev-vdW-DF2 are single points on the r²SCAN+rVV10 structures and lattice, and of those only rev-vdW-DF2 has dispersion. The cell keeps the untreated lattice, so a modified layer can be strained. Energies have no zero-point, thermal or spin–orbit terms, and none is a barrier. Against measurements, r²SCAN+rVV10 overbound atoms on metals by a mean 12% of their bonds (28% for halogens), where RPBE erred by 5%, and its shifts of levels were off by 38%. Both missed our marks."}, {"for": ["20.9 per nm², or 3/2 for each (1×1) cell of the unreconstructed face", "27.9 per nm², or 2 for each (1×1) cell of the unreconstructed face"], "about": "r²SCAN+rVV10, on the lowest structures that a search on learned potentials and DFT's relaxations found. A mean or a change counts from the starting surface. RPBE and rev-vdW-DF2 are single points on the r²SCAN+rVV10 structures and lattice, and of those only rev-vdW-DF2 has dispersion. The cell keeps the untreated lattice, so a modified layer can be strained. Energies have no zero-point, thermal or spin–orbit terms, and none is a barrier. Against measurements, r²SCAN+rVV10 overbound atoms on metals by a mean 12% of their bonds (28% for halogens), where RPBE erred by 5%, and its shifts of levels were off by 38%. Both missed our marks. A rebuilt layer's shift of levels depends on the structure that its search ended in, which all the methods share. In 76 such layers a second search moved it by a mean 22% (0.24 eV) in r²SCAN+rVV10, and by up to 2 eV, with a change of sign. It moved 78 plain overlayers' shifts by a mean 4%, and seven of those by 0.05 to 0.5 eV."}], "members": [{"member": "0.9 per nm², or 1/16 for each (1×1) cell of the unreconstructed face", "note": "Its own record lists a doubt.", "r²SCAN+rVV10": 0.18, "RPBE": 0.17, "rev-vdW-DF2": 0.17}, {"member": "3.5 per nm², or 1/4 for each (1×1) cell of the unreconstructed face", "note": "Its own record lists a doubt.", "r²SCAN+rVV10": 0.7, "RPBE": 0.64, "rev-vdW-DF2": 0.62}, {"member": "7.0 per nm², or 1/2 for each (1×1) cell of the unreconstructed face", "note": "Its own record lists a doubt.", "r²SCAN+rVV10": 1.35, "RPBE": 1.24, "rev-vdW-DF2": 1.2}, {"member": "10.5 per nm², or 3/4 for each (1×1) cell of the unreconstructed face", "note": "Its own record lists a doubt.", "r²SCAN+rVV10": 2.03, "RPBE": 1.87, "rev-vdW-DF2": 1.8}, {"member": "13.9 per nm², or 1 for each (1×1) cell of the unreconstructed face", "note": "Its own record lists a doubt.", "r²SCAN+rVV10": 2.41, "RPBE": 2.2, "rev-vdW-DF2": 2.14}, {"member": "20.9 per nm², or 3/2 for each (1×1) cell of the unreconstructed face", "note": "Its own record lists a doubt.", "r²SCAN+rVV10": 3.38, "RPBE": 3.14, "rev-vdW-DF2": 3.03}, {"member": "27.9 per nm², or 2 for each (1×1) cell of the unreconstructed face", "note": "Its own record lists a doubt.", "r²SCAN+rVV10": 1.49, "RPBE": 1.52, "rev-vdW-DF2": 1.43}], "agreement": {"margin": 0.03, "all methods": {"on_each_member's_sign": {"agree": 7, "disagree": 0}, "on_each_pair's_order": {"agree": 21, "disagree": 0}}, "RPBE against r²SCAN+rVV10": {"on_each_member's_sign": {"agree": 7, "disagree": 0}, "on_each_pair's_order": {"agree": 21, "disagree": 0}, "mean_difference": -0.109, "mean_absolute_difference_as_percent_of_the_mean_size": 7.1, "mean_absolute_difference_in_changes_between_members_as_percent_of_their_mean_size": 9.6}, "rev-vdW-DF2 against r²SCAN+rVV10": {"on_each_member's_sign": {"agree": 7, "disagree": 0}, "on_each_pair's_order": {"agree": 21, "disagree": 0}, "mean_difference": -0.164, "mean_absolute_difference_as_percent_of_the_mean_size": 10.0, "mean_absolute_difference_in_changes_between_members_as_percent_of_their_mean_size": 11.6}}}, {"quantity": "the energy to take off Rh(g), in eV", "methods_and_checks": ["r²SCAN+rVV10. Each value is one local removal from the lowest structure that a search found, with ligands from within 5 Å. What stays behind was only relaxed, so a value is an upper bound, and can jump by several eV between members with the atom that was within reach and how well its hole heals. All the methods share those structures, so their agreement doesn't make such a jump a trend in etching. None has been checked against a measurement. RPBE and rev-vdW-DF2 are single points on the r²SCAN+rVV10 structures and lattice, and of those only rev-vdW-DF2 has dispersion. The cell keeps the untreated lattice, so a modified layer can be strained. Energies have no zero-point, thermal or spin–orbit terms, and none is a barrier."], "members": [{"member": "0.9 per nm², or 1/16 for each (1×1) cell of the unreconstructed face", "note": "Bonds cut: 8 Rh–Rh and 1 Rh–F. Its own record lists a doubt.", "r²SCAN+rVV10": 6.32, "RPBE": 5.38, "rev-vdW-DF2": 6.67}, {"member": "3.5 per nm², or 1/4 for each (1×1) cell of the unreconstructed face", "note": "Bonds cut: 8 Rh–Rh and 1 Rh–F. Its own record lists a doubt.", "r²SCAN+rVV10": 6.62, "RPBE": 5.43, "rev-vdW-DF2": 6.84}, {"member": "7.0 per nm², or 1/2 for each (1×1) cell of the unreconstructed face", "note": "Bonds cut: 8 Rh–Rh and 1 Rh–F. Its own record lists a doubt.", "r²SCAN+rVV10": 6.55, "RPBE": 5.4, "rev-vdW-DF2": 6.79}, {"member": "10.5 per nm², or 3/4 for each (1×1) cell of the unreconstructed face", "note": "Bonds cut: 8 Rh–Rh and 1 Rh–F. Its own record lists a doubt.", "r²SCAN+rVV10": 6.03, "RPBE": 5.01, "rev-vdW-DF2": 6.34}, {"member": "13.9 per nm², or 1 for each (1×1) cell of the unreconstructed face", "note": "Bonds cut: 8 Rh–Rh and 2 Rh–F. Its own record lists a doubt.", "r²SCAN+rVV10": 6.31, "RPBE": 5.13, "rev-vdW-DF2": 6.49}, {"member": "27.9 per nm², or 2 for each (1×1) cell of the unreconstructed face", "note": "Bonds cut: 6 Rh–Rh and 2 Rh–F. Its own record lists a doubt.", "r²SCAN+rVV10": 5.74, "RPBE": 4.49, "rev-vdW-DF2": 5.93}], "agreement": {"margin": 0.03, "all methods": {"on_each_member's_sign": {"agree": 6, "disagree": 0}, "on_each_pair's_order": {"agree": 12, "disagree": 0, "too_close_to_tell": 3}}, "RPBE against r²SCAN+rVV10": {"on_each_member's_sign": {"agree": 6, "disagree": 0}, "on_each_pair's_order": {"agree": 12, "disagree": 0, "too_close_to_tell": 3}, "mean_difference": -1.12, "mean_absolute_difference_as_percent_of_the_mean_size": 17.9, "mean_absolute_difference_in_changes_between_members_as_percent_of_their_mean_size": 35.0}, "rev-vdW-DF2 against r²SCAN+rVV10": {"on_each_member's_sign": {"agree": 6, "disagree": 0}, "on_each_pair's_order": {"agree": 14, "disagree": 0, "too_close_to_tell": 1}, "mean_difference": 0.248, "mean_absolute_difference_as_percent_of_the_mean_size": 4.0, "mean_absolute_difference_in_changes_between_members_as_percent_of_their_mean_size": 20.6}}}, {"quantity": "the energy to take off RhF₃(g), in eV", "methods_and_checks": ["r²SCAN+rVV10. Each value is one local removal from the lowest structure that a search found, with ligands from within 5 Å. What stays behind was only relaxed, so a value is an upper bound, and can jump by several eV between members with the atom that was within reach and how well its hole heals. All the methods share those structures, so their agreement doesn't make such a jump a trend in etching. None has been checked against a measurement. RPBE and rev-vdW-DF2 are single points on the r²SCAN+rVV10 structures and lattice, and of those only rev-vdW-DF2 has dispersion. The cell keeps the untreated lattice, so a modified layer can be strained. Energies have no zero-point, thermal or spin–orbit terms, and none is a barrier."], "members": [{"member": "3.5 per nm², or 1/4 for each (1×1) cell of the unreconstructed face", "note": "Bonds cut: 8 Rh–Rh and 5 Rh–F. It had 1 of its 3 ligands, and took 2 from other atoms. With the rest in its lowest known form it would be 6.28 eV in r²SCAN+rVV10, by a run with a doubt. Its own record lists a doubt.", "r²SCAN+rVV10": 6.43, "RPBE": 4.03, "rev-vdW-DF2": 5.91}, {"member": "7.0 per nm², or 1/2 for each (1×1) cell of the unreconstructed face", "note": "Bonds cut: 8 Rh–Rh and 5 Rh–F. It had 1 of its 3 ligands, and took 2 from other atoms. Its own record lists a doubt.", "r²SCAN+rVV10": 6.23, "RPBE": 3.84, "rev-vdW-DF2": 5.73}, {"member": "10.5 per nm², or 3/4 for each (1×1) cell of the unreconstructed face", "note": "Bonds cut: 8 Rh–Rh and 6 Rh–F. It had 2 of its 3 ligands, but by the net change it left 1 of those behind, and took 2 from other atoms. Its own record lists a doubt.", "r²SCAN+rVV10": 4.82, "RPBE": 2.17, "rev-vdW-DF2": 4.24}, {"member": "13.9 per nm², or 1 for each (1×1) cell of the unreconstructed face", "note": "Bonds cut: 8 Rh–Rh and 6 Rh–F. It had 2 of its 3 ligands, but by the net change it left 1 of those behind, and took 2 from other atoms. Its own record lists a doubt.", "r²SCAN+rVV10": 3.78, "RPBE": 0.88, "rev-vdW-DF2": 3.16}, {"member": "20.9 per nm², or 3/2 for each (1×1) cell of the unreconstructed face", "note": "Bonds cut: 5 Rh–F. It had 3 of its 3 ligands already. Its own record lists a doubt.", "r²SCAN+rVV10": 4.29, "RPBE": 1.99, "rev-vdW-DF2": 3.73}, {"member": "27.9 per nm², or 2 for each (1×1) cell of the unreconstructed face", "note": "Bonds cut: 1 Rh–Rh and 6 Rh–F. It had 3 of its 3 ligands already. Its own record lists a doubt.", "r²SCAN+rVV10": 4.29, "RPBE": 2.92, "rev-vdW-DF2": 4.23}], "agreement": {"margin": 0.03, "all methods": {"on_each_member's_sign": {"agree": 6, "disagree": 0}, "on_each_pair's_order": {"agree": 13, "disagree": 1, "too_close_to_tell": 1}}, "RPBE against r²SCAN+rVV10": {"on_each_member's_sign": {"agree": 6, "disagree": 0}, "on_each_pair's_order": {"agree": 13, "disagree": 1, "too_close_to_tell": 1}, "mean_difference": -2.33, "mean_absolute_difference_as_percent_of_the_mean_size": 47.0, "mean_absolute_difference_in_changes_between_members_as_percent_of_their_mean_size": 44.4}, "rev-vdW-DF2 against r²SCAN+rVV10": {"on_each_member's_sign": {"agree": 6, "disagree": 0}, "on_each_pair's_order": {"agree": 13, "disagree": 0, "too_close_to_tell": 2}, "mean_difference": -0.473, "mean_absolute_difference_as_percent_of_the_mean_size": 9.5, "mean_absolute_difference_in_changes_between_members_as_percent_of_their_mean_size": 15.7}}}]}